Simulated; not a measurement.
{"formula": "LaPd0.25Ni0.75Ge2", "space_group": "Cmcm", "property": "random alloy", "of": {"alloy": "LaPd1-xNixGe2", "x": 0.75}, "method": {"name": "r²SCAN on a special quasirandom cell of 64 atoms, at 0 K and without the entropy of mixing", "program": "The DFT code, and icet 4.0 for the arrangement", "known_error": "We have no test on such alloys, and in our tests on eight alloys of two metals, the mixing energy missed the measured or fitted one by 17 meV per atom on average, and by 48 in Cu–Au."}, "notes": ["Neither end member was found to have moments, and the cell was calculated without spin.", "The cell holds only 4 Pd atoms, so it is a rough stand-in for a random alloy.", "The distances are means over each shared site's 5 nearest atoms."], "values": {"mixing_energy_meV_per_atom": 0.4, "interaction_parameter_eV_per_shared_site": 0.009, "formation_energy_eV_per_atom": -0.828, "density_g_per_cm3": 7.44, "volume_Å3_per_atom": 19.78, "volume_above_vegards_law_percent": 0.0, "mean_nearest_neighbour_distances_Å": {"Pd–Ge": 2.52, "Ni–Ge": 2.41}}, "structure": {"cell": {"a": 4.353, "b": 17.017, "c": 4.273}, "sites": [["La", "4c", 0, 0.1083, 0.25], [{"Pd": 0.25, "Ni": 0.75}, "4c", 0, 0.3178, 0.25], ["Ge", "4c", 0, 0.4579, 0.25], ["Ge", "4c", 0, 0.7499, 0.25]], "relaxed_in": "r²SCAN", "starting_structure": "one between the relaxed LaPdGe2 and LaNiGe2, both begun in the structure of LaPdGe2, which is a calculated one from the Open Quantum Materials Database"}, "ground_state": {"method": "r²SCAN", "program": "dft", "energy_above_hull_meV_per_atom": 0}, "notes_on_the_results": {"notes": ["By a learned potential, LaPdGe2 would distort in this structure and gain 1 meV per atom. Its energy and volume leave that out, while the alloy's cell was free to distort, so the mixing energy may be too low, and the departure from Vegard's law may be the distortion's.", "The mixing energy takes the end members on the cell's own k-points, and would be −0.2 meV per atom with them on their usual meshes. In our tests on small cells of metals, the k-points left errors of up to 4 meV per atom in the mixing energy.", "The structure is the supercell's average, in LaPdGe2's symmetry, and the atoms lie up to 0.16 Å from its sites. A learned potential took the relaxation's first steps, and DFT finished it.", "The formation energy is relative to double hcp La, ferromagnetic fcc Ni, fcc Pd (ferromagnetic in r²SCAN, unlike the real metal; the moments lower that metal by about 10 meV per Pd atom) and diamond Ge."]}, "run_times": {"this_property": ["r²SCAN single point, 9 runs (8 atoms): from 10 s (216 k-points, light settings) to 25 s (540 k-points) on 4 vCPUs (AMD EPYC), summing to 2.3 min.", "r²SCAN single point, 4 runs (16 atoms, spin-polarised, light settings): from 12 s to 17 s (both of those: 120 k-points) on 16 vCPUs, summing to 57 s.", "r²SCAN relaxation, 2 runs (8 atoms): 12 s (280 k-points, 5 steps) and 14 s (540 k-points, 4 steps) on 16 vCPUs (AMD EPYC).", "r²SCAN single point with band energies (8 atoms, 270 k-points, bands at 238 k-points): 15 s on 16 vCPUs (AMD EPYC).", "The learned potential PET-OMat, first guess at the structure, which DFT may not use (8 atoms): 9 s on 4 vCPUs (AMD EPYC).", "r²SCAN single point, 10 runs (8 atoms): from 9 s (224 k-points, light settings) to 31 s (640 k-points) on 4 vCPUs (AMD EPYC), summing to 3.0 min.", "r²SCAN single point, 5 runs: from 7 s (16 atoms, 112 k-points, spin-polarised, light settings) to 5.6 min (64 atoms, 80 k-points) on 16 vCPUs (AMD EPYC), summing to 6.5 min.", "r²SCAN relaxation, 2 runs: 7 s (8 atoms, 280 k-points, 5 steps) and 4.1 min (64 atoms, 36 k-points, 4 steps) on 16 vCPUs (AMD EPYC).", "r²SCAN single point with band energies (8 atoms, 270 k-points, bands at 262 k-points): 11 s on 16 vCPUs (AMD EPYC).", "The learned potential PET-MAD, relaxations of the shaken end members, with the choice of their supercell (64 atoms): 54 s on 4 vCPUs (AMD EPYC).", "icet and the learned potential PET-MAD, search for a special quasirandom structure, and its relaxation to start DFT from (64 atoms): 29 s on 4 vCPUs (AMD EPYC).", "Together these used 3.8 vCPU-hours.", "Its runs, timed or not, include those on its pure end members."]}}